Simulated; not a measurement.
{"film": "amorphous In–Ga–Zn oxide (In:Ga:Zn = 2:3:1)", "defect": "an oxygen vacancy", "method": "Plane-wave PAW DFT in VASP 6.6.1, with the potentials In_d, Ga_d_GW, Zn, O and H, at 450 eV, in a periodic amorphous cell of about 72 metal atoms, made self-consistent at the one k-point (¼, ¼, ¼). Each run begins with a rough one in PBEsol, which in a charged cell gives a BRMIX warning, as it starts from neutral atoms. Every run is a single point at a structure that r²SCAN relaxed in our DFT code, in a cell that a learned potential had quenched. A defect's structure is a minimum from a search about one site. It needn't be the lowest there, nor its charge the stable one. The cell has one defect for about 100 O, and a uniform background cancels any charge. Its O are matched to the perfect film's by the least movement, which also names any vacant site, and a distance from the defect is from the nearest of that site and its H. r²SCAN and LAK are meta-GGAs, and HSE06 is a screened hybrid. A quadrupole coupling, as NMR sees it, is C_Q = eQV_zz/h, where V_zz is the largest principal value in size of the electric field gradient at the nucleus, with the atoms at rest and no spin. η is that tensor's asymmetry, from 0 to 1, and near 1 the sign of C_Q means little. Q is 2.85783 for ²H, −25.58 for ¹⁷O, 772 for ¹¹⁵In, 107 for ⁷¹Ga and 122 for ⁶⁷Zn, in mb (Pyykkö, Mol. Phys. 116, 1328, 2018), the last good to 8%. The cores are frozen, so their polarisation is left out. The atoms described are any H, any hydroxyl's O, the nearest metal to any H on metal and, where electrons are trapped, the nearby metal or pair of metals whose spheres gain most s electrons in r²SCAN. Beside an H, those must also match the metals that hold the electrons in our DFT code. If that leaves no O or no metal, the most changed one is added, which is that within 4 Å whose 1s level the defect moves most, up or down. In, Ga and Zn count as bonded to O within 2.65, 2.35 and 2.5 Å, and to H within 2.45, 2.2 and 2.25, and H to O within 1.3.", "film's_making": "The film is modelled by 8 cubic, periodic and stoichiometric cells of 174 atoms, with no surface and no hydrogen of their own. A learned potential cooled each from a melt, at 10 K/ps from 1,900 to 700 K, at no pressure. r²SCAN relaxed the cells to zero pressure, though a cube keeps a shear stress of about 1 GPa, and aged them: it put a vacancy (neutral, and +2) or a proton at each O, or a hydride beside each metal atom, relaxed, undid that and relaxed again, and kept any form that was over 0.04 eV lower with no O–O or metal–metal bond. A wider search can still find lower ones. A sputtered or ALD film isn't made so, and its structure may differ.", "known_errors": "Against PySCF's r²SCAN with all electrons in 11 small molecules, the gradients at In, Ga and Zn were on average 10 to 12% too small with the usual potentials, and 2 to 4% with semicore ones, which free the next s and p shells. With either they were about 4% too small at O, and 3% too large at H. In four cells of amorphous InGaZnO₄, semicore potentials raised In's by 10%, Ga's by 9% and Zn's by 4%. No value here is corrected for that. In five defects' cells with the usual potentials, a cutoff of 600 eV or four k-points moved an element's in r²SCAN by under 1% on average. No larger cell was tried, and no second code has repeated a film.", "lab_check": "Against seven measured couplings of Zn, Ga and O in crystalline oxides and hydroxides, r²SCAN's median miss was 20%, which misses our bar of 15%, LAK's 20% and HSE06's 18%. r²SCAN's were 20 to 26% too small at three Ga, 43% at the one Zn, and up to 17% too large at three O. With semicore potentials, which we tried afterwards, its median miss was 18%. We found none at In or H, or in a film.", "series": "Quadrupole couplings: oxygen vacancies in amorphous In–Ga–Zn oxide (In:Ga:Zn = 2:3:1)", "cell": {"name": "cell 8, site 117", "atoms_with_no_defect": "In24 Ga36 Zn12 O102", "side_Å": 12.92, "film's_density_g/cm³": 5.81}, "charge": "0", "metals_about_the_vacant_site_in_the_perfect_film": "In2Ga2", "atoms_within_4_Å_of_the_defect_or_described_below,_by_their_numbers_in_this_cell,_xyz_in_Å": "the vacant site: 0.00 0.00 0.00; Ga 36: -1.10 1.01 0.68; In 14: 1.49 0.47 0.99; O 116: 0.20 -1.47 -1.97; In 6: -0.47 -2.43 -0.21; O 161: -0.22 1.38 -2.28; Ga 57: 1.25 0.03 -2.46; O 141: 2.40 0.84 -1.23; O 80: -2.19 0.08 1.90; Zn 69: -1.55 -0.23 -2.49; O 138: -2.58 1.39 -0.40; O 171: 0.80 -0.84 2.78; O 72: -2.36 -1.60 -1.11; O 96: -0.68 2.50 1.72; Ga 29: -1.02 -0.89 2.95; O 159: -1.20 -2.48 1.75; O 155: 1.77 2.67 0.68; O 162: 1.49 -2.96 0.74; O 121: 3.27 -0.60 1.16", "nuclei": [{"nucleus": "¹⁷O of atom 116", "is": "the most changed O within 4 Å", "neighbours_(and_how_many_O_each_metal_has)": "Ga at 1.90 Å (5 O), Ga at 1.98 Å (4 O), In at 2.11 Å (5 O), Zn at 2.20 Å (5 O)", "from_the_defect_Å": 2.47, "in_the_perfect_film": "Ga at 1.88 Å (5 O), Ga at 1.89 Å (4 O), In at 2.09 Å (6 O), Zn at 2.27 Å (5 O)", "moved_from_there_Å": 0.29, "in_the_perfect_film_in_r²SCAN": {"C_Q_MHz": 4.19, "η": 0.68}, "C_Q_MHz": {"r²SCAN": 4.79, "LAK": 4.53, "HSE06": 4.94}, "η": {"r²SCAN": 0.65, "LAK": 0.66, "HSE06": 0.67}}, {"nucleus": "⁷¹Ga of atom 36", "is": "a metal with a share of the trapped electrons", "neighbours": "O at 1.87, 1.87 and 1.88 Å; nearest metal In at 2.66 Å", "from_the_defect_Å": 1.64, "in_the_perfect_film": "O at 1.86, 1.91, 1.92, 1.95 and 1.95 Å; nearest metal In at 3.02 Å", "moved_from_there_Å": 0.44, "s_electrons_gained_in_r²SCAN": 0.14, "in_the_perfect_film_in_r²SCAN": {"C_Q_MHz": 17.0, "η": 0.27}, "C_Q_MHz": {"r²SCAN": -16.3, "LAK": -17.9, "HSE06": -16.7}, "η": {"r²SCAN": 0.92, "LAK": 0.86, "HSE06": 0.9}}, {"nucleus": "¹¹⁵In of atom 14", "is": "a metal with a share of the trapped electrons", "neighbours": "O at 2.09, 2.24, 2.32, 2.36 and 2.43 Å; nearest metal Ga at 2.66 Å", "from_the_defect_Å": 1.85, "in_the_perfect_film": "O at 2.12, 2.13, 2.19, 2.21, 2.22, 2.47 and 2.52 Å; nearest metal Ga at 3.02 Å", "moved_from_there_Å": 0.31, "s_electrons_gained_in_r²SCAN": 0.11, "in_the_perfect_film_in_r²SCAN": {"C_Q_MHz": 145, "η": 0.47}, "C_Q_MHz": {"r²SCAN": -314, "LAK": -325, "HSE06": -335}, "η": {"r²SCAN": 0.51, "LAK": 0.49, "HSE06": 0.5}}], "other_atoms_within_4_Å": {"columns": "the atom (and its neighbours), its distance from the defect in Å, C_Q in MHz in the perfect film in r²SCAN, the same here in r²SCAN, LAK and HSE06, and η here in r²SCAN", "rows": ["In 6 (5 O, was 6 O) 2.48 -276 262 258 274 0.83", "O 161 (In2GaZn) 2.68 5.56 4.76 4.52 4.97 0.40", "Ga 57 (5 O) 2.76 22.2 14.7 14.8 15.2 0.13", "O 141 (In2Ga2) 2.82 -3.09 -2.91 -2.80 -3.01 0.88", "O 80 (Ga3) 2.90 5.41 5.40 5.04 5.59 0.65", "Zn 69 (5 O) 2.94 -9.5 -7.7 -7.9 -7.9 0.76", "O 138 (In3Ga) 2.96 3.07 -2.96 -2.84 3.02 0.98", "O 171 (In2GaZn) 3.01 2.39 -2.31 -2.27 -2.40 0.97", "O 72 (In3Zn) 3.06 -2.43 2.94 2.70 3.16 0.89", "O 96 (InGa2, was In2Ga2) 3.11 -4.15 5.13 4.80 5.37 0.82", "Ga 29 (5 O) 3.25 -13.3 -16.6 -16.8 -17.2 0.77", "O 159 (InGa2) 3.26 5.33 5.72 5.37 5.88 0.40", "O 155 (In2Ga2) 3.27 3.35 3.09 3.03 3.18 0.47", "O 162 (In2GaZn) 3.40 -1.72 1.87 1.68 2.04 0.14", "O 121 (In3) 3.52 5.28 5.85 5.51 6.08 0.27"]}, "run_times": ["r²SCAN ground state, with core levels and field gradients, in VASP, 2 runs (173 to 174 atoms): 617 to 685 s each on 16 vCPUs (AMD EPYC, Intel Xeon).", "LAK ground state, with core levels and field gradients, in VASP (173 atoms): 961 s on 16 vCPUs (AMD EPYC).", "HSE06 ground state, with core levels and field gradients, in VASP (173 atoms): 3,000 s on 16 vCPUs (AMD EPYC)."]}